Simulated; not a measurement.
{"title": "COF₂ breaking its C–F bond, on bare amorphous InGaZnO₄", "sort": "an etchant's dissociation", "process": "chemical etching, by neutral molecules or atoms in a vacuum, with no ions, light or solvent", "equation": "the surface + COF₂(g) → COF (on 1 Ga and 1 O) + F (on 2 Zn), with the surface's O56–Ga84 and In59–O74 formed", "notation": "A star marks an atom that is bound to the rest of the solid, a dot a dangling bond, and (g) one molecule or atom in the gas.", "surface": "bare amorphous InGaZnO₄.", "molecules": ["COF₂, carbonyl fluoride"], "series": [{"series": "A molecule breaks one of its bonds on a bare surface (the surface: bare amorphous InGaZnO₄)", "what_changes": "the etchant", "here": "COF₂"}, {"series": "A molecule breaks one of its bonds on a bare surface (the etchant: COF₂)", "what_changes": "the surface and its site", "here": "bare amorphous InGaZnO₄"}], "method": {"slab": "The slab was cut from a glass that the learned potential PET-MAD-S 1.6 quenched from the melt, and that r²SCAN+rVV10 relaxed to zero stress. Its lower part is held, and carries three split water molecules. That potential placed the water, and annealed the slab, and r²SCAN+rVV10 then chose among several forms. For this record DFT relaxed all but the 49 held atoms of the slab's 93 (Ga₁₂In₁₂Zn₁₂H₆O₅₁), in a periodic cell of 10.83 by 10.76 Å at 88° (1.16 nm²) that is 27.5 Å high. The cell's sides and the held atoms' places were set beforehand, with our DFT code, another plane-wave PAW code.", "dft": "Plane-wave PAW DFT in VASP 6.6.1, with a cutoff of 500 eV, the Γ point alone, Gaussian smearing of 0.01 eV and a dipole correction. Each gas is one molecule in a box, at the same cutoff. The PAW datasets are VASP's C_GW_new, F_GW_new, Ga_d, H_GW, In_d, O_GW_new and Zn_GW, whose projectors are applied in real space on slabs. Structures were converged on r²SCAN+rVV10's own forces, to 0.03 eV/Å unless a doubt says otherwise, by our optimiser, in which a learned potential only chooses the next point. Each energy is then a single point from a fresh start, with its total moment held at a whole number. Where a closed shell on a slab had orbitals that polarise easily, or a narrow gap, a start with opposed moments was tried too, and a triplet if that won, if the gap was narrow or, in r²SCAN+rVV10, if one atom had filled and empty levels close together. A molecule with a small gap was tried at other total moments. Other methods began from r²SCAN+rVV10's moments, and on a slab kept an open shell's total. The lowest state is given, and that search can miss a lower one. The values in HSE06-D3(BJ), rev-vdW-DF2 and RPBE are such single points on r²SCAN+rVV10's structures, and not those methods' own minima or saddles. RPBE has no dispersion term, so can put a state that dispersion binds, as it does a large adsorbed molecule, far too high. Short launches in RPBE start each run, seed its spins, and print the charges of r²SCAN+rVV10's orbitals, which they then hold still. Their energies and forces, of which VASP can warn, aren't used. HSE06's exact exchange is on VASP's coarser grid (PRECFOCK = Fast), which by an estimate puts about 1% of such cases off by 0.02 to 0.05 eV, or over 10% of a small value.", "search": "Paths were searched with the potential PET-MAD (PET-MAD-S 1.6, learned from r²SCAN without spin), with D3(BJ) added. From 16 choices of reacting atoms it relaxed 143 poses with the bonds half made, tried to climb from 20 of them to saddles, and drove the bonds from 10 other starts, and found 9 paths, repeats included. The choices were of these sorts: with F drawn to In and C to O; with F drawn to Ga and C to O; with F drawn to Zn and C to O. 4 of the lowest paths were then tried in DFT. The record gives one that runs downhill from the gas if there is one, and otherwise the lowest, preferring those without side reactions. Each saddle has a negative curvature in DFT, and was followed down on both sides. A lower path, or another reaction altogether, may exist. Any barrier between the gas and the path's start wasn't searched for in DFT. Beside those counts, a second search from 40 new starts, with another learned potential, offered DFT one further path. The lowest product was sought from poses of the whole gas, and then by 203 relaxations in another learned potential, with the fragments set down at random sites or as in like cases' products. DFT relaxed 3 of the forms that those searches gave. The times that are listed leave out those searches' runs on the potentials.", "zero_point_terms": "They are harmonic, from the vibrations of 10 atoms at and around the reacting bonds, with all the others held. DFT's are from central differences of 0.03 Å, which soften the turning of an X–H, so that a free H₂'s or HF's reads up to about 200i cm⁻¹. "}, "known_errors": ["This sort of step hasn't been checked against measurements. Where 17 saddles from the same search were set against experiments, mostly for small molecules on silicon and metals, r²SCAN+rVV10's energy from the gas was off by 0.38 eV on average (70% of their mean size), and too low in 16. These checks, and any counts of repeated searches, are from calculations in our DFT code, another code. The quickest 26 of 28 steps that were searched afresh in both codes had the same sort of outcome, though in one a search found only a part of the path. Their r²SCAN+rVV10 barriers and other energies differed by a mean 0.018 eV (under 2%), and by at most 0.05 eV but for two reaction energies (0.13 and 0.28 eV), whose searches probably found different products. The other 2 weren't compared.", "In a random 44 steps with a whole barrier, a harder search from another seed moved that by a mean 0.04 eV (3%), and lowered no highest saddle by over 0.05 eV, but in two it found only a barrier 0.3 or 0.5 eV (5 or 48%) higher. Of eight with a partial or stray path, it lowered one by 1.05 eV (75% of those barriers' mean). Of 11 with no barrier, it gave a saddle in one. ", "Energies are electronic ones, extrapolated to no smearing, with no zero-point, thermal or entropy terms and no spin–orbit coupling. They hold for this slab and coverage, and the slab's size wasn't varied for this case.", "The usual search tries only some starts, at nearby pairs of sites, so for a dissociation it can miss a much easier route, such as an attack from another side or by a farther atom."], "doubts": ["This is one patch of 1.2 nm² of one glass, whose sites differ from each other and from other patches'.", "Some of these results are doubtful; see the notes after them."], "reacting_bonds": {"mechanism_searched": "One C–F bond parts. The halves were drawn towards open atoms of the surface, but are free to end anywhere, or to part further.", "site_and_mechanism": "with F drawn to In and C to O", "bonds_to_break": ["F96–C94"], "pairs_that_the_search_drew_together": ["In63–F96", "O82–C94"]}, "outcome": "One saddle was found on the path. The lowest product found with no other bond of the gas parted is COF (on 1 O and 1 Zn) + F (on 1 Ga).", "values": [{"quantity": "barrier, for a later part of the step", "definition": "The energy of the saddle less that of the path's start.", "eV": {"r²SCAN+rVV10": 0.28, "HSE06-D3(BJ)": 0.31, "rev-vdW-DF2": 0.26, "RPBE": 0.27}, "agreement": "The slab's 3 methods with dispersion span 0.05 eV, or 18% of r²SCAN+rVV10's value.", "zero_point_term_to_add_eV": {"r²SCAN+rVV10": -0.02}}, {"quantity": "saddle's energy from the gas, for a later part of the step", "definition": "The energy of the saddle less that of the reactants apart. It's negative where the saddle lies below the gas's level.", "eV": {"r²SCAN+rVV10": -1.2, "HSE06-D3(BJ)": -0.96, "rev-vdW-DF2": -0.75, "RPBE": 0.5}, "agreement": "The slab's 3 methods with dispersion agree on the sign, and span 0.45 eV, or 37% of r²SCAN+rVV10's value. RPBE, without dispersion, has the opposite sign to r²SCAN+rVV10.", "zero_point_term_to_add_eV": {"r²SCAN+rVV10": 0.06}}, {"quantity": "reverse barrier, for a part of the step", "definition": "The energy of the saddle less that of the path's end.", "eV": {"r²SCAN+rVV10": 0.74, "HSE06-D3(BJ)": 0.71, "rev-vdW-DF2": 0.77, "RPBE": 1.08}, "agreement": "The slab's 3 methods with dispersion span 0.06 eV, or 8% of r²SCAN+rVV10's value.", "zero_point_term_to_add_eV": {"r²SCAN+rVV10": 0.0}}, {"quantity": "largest rise", "definition": "Each method's own largest rise from one state to a later one, between the reactants and the products, among the states that it calculated. In r²SCAN+rVV10 it's from the path's start to the saddle.", "eV": {"r²SCAN+rVV10": 0.28, "HSE06-D3(BJ)": 0.31, "rev-vdW-DF2": 0.26, "RPBE": 0.5}, "agreement": "The slab's 3 methods with dispersion span 0.05 eV, or 18% of r²SCAN+rVV10's value.", "zero_point_term_to_add_eV": {"r²SCAN+rVV10": -0.02}}, {"quantity": "adsorption energy, as an adduct", "definition": "The energy of the path's start less that of the reactants apart. It's negative where the gas binds, and includes the adduct's new bond (O82–C94 at 1.39 Å). Only places near the reacting sites were searched.", "eV": {"r²SCAN+rVV10": -1.48, "HSE06-D3(BJ)": -1.27, "rev-vdW-DF2": -1.01, "RPBE": 0.24}, "agreement": "The slab's 3 methods with dispersion agree on the sign, and span 0.47 eV, or 32% of r²SCAN+rVV10's value. RPBE, without dispersion, has the opposite sign to r²SCAN+rVV10.", "zero_point_term_to_add_eV": {"r²SCAN+rVV10": 0.08}}, {"quantity": "adsorption energy with no adduct", "definition": "The energy of the adsorbed complex less that of the reactants apart. That is the lowest state found in which the gas has formed no such bond. This case's series take this value.", "eV": {"r²SCAN+rVV10": -0.87}}, {"quantity": "reaction energy", "definition": "The energy of the path's end less that of the reactants apart. It's negative where the step releases energy. The product is the minimum in which this path ends, and may not be the lowest.", "eV": {"r²SCAN+rVV10": -1.94, "HSE06-D3(BJ)": -1.68, "rev-vdW-DF2": -1.51, "RPBE": -0.57}, "agreement": "The slab's 3 methods with dispersion agree on the sign, and span 0.43 eV, or 22% of r²SCAN+rVV10's value. RPBE, without dispersion, has the same sign as r²SCAN+rVV10.", "zero_point_term_to_add_eV": {"r²SCAN+rVV10": 0.06}}, {"quantity": "reaction energy to the lowest product found", "definition": "The energy of the same bond's splitting, to the lowest product of a separate search over sites and conformers, which a learned potential proposed and DFT relaxed. No path to that product was calculated. This case's series take this value. In it C94 is bonded to O95, O66 and F97; F96 is bonded to Ga81. The lowest product also has O66–Ga81 parted, which its energy includes.", "eV": {"r²SCAN+rVV10": -3.08, "HSE06-D3(BJ)": -3.05, "rev-vdW-DF2": -2.67, "RPBE": -2.11}, "agreement": "The slab's 3 methods with dispersion agree on the sign, and span 0.41 eV, or 13% of r²SCAN+rVV10's value. RPBE, without dispersion, has the same sign as r²SCAN+rVV10."}], "notes": ["In the potential, 5 of the 9 paths that were found reached the product with no saddle."], "states": {"about": "All of these are r²SCAN+rVV10's, unless a key names another method. An atom's number is its place in the cell, and a bonded neighbour is any atom within about 1.3 times the sum of the covalent radii, which at a saddle can be a mere contact. Energies count from the surface before the step, with any arriving gas far away. An imaginary wavenumber is from DFT's curvature along a direction that the optimiser's model gave, so its size is roughly a lower limit. Stiff vibrations are the harmonic ones above 1300 cm⁻¹, of the atoms around the reacting bonds alone. A slab's gap and edges are those of the whole thin slab at its k-points, surface states and underside included, so they aren't the material's own. Where a molecule has no bound empty level, its LUMO is a state of its box. The dipole is the whole cell's, and is positive where its positive end is on top. Bader's charges are from VASP's smooth valence density, in basins that critic2 found, and in tests lay up to 0.23 e from those of our DFT code (about 6% of Si's, and 10% of H's). ", "in_order": [{"state": "the surface before the step", "is": "a minimum", "bonded_neighbours_Å": {"In63": "O76 1.98, O82 2.01, O68 2.08, O72 2.30", "O82": "Ga84 1.78, In63 2.01"}, "bader_charges_e": {"In63": 1.81, "O82": -1.15}, "gap_eV": {"r²SCAN+rVV10": 1.92, "HSE06-D3(BJ)": 2.99}, "band_edges_from_the_vacuum_eV": {"r²SCAN+rVV10": {"highest_filled": -7.24, "lowest_empty": -5.32}, "HSE06-D3(BJ)": {"highest_filled": -8.03, "lowest_empty": -5.04}}, "dipole_e_Å": -1.21}, {"state": "the arriving gas", "is": "a molecule of COF₂", "lengths_Å": {"F96–C94": 1.32}, "stiff_vibrations_per_cm": [1967], "bonded_neighbours_Å": {"C94": "O95 1.17, F96 1.32, F97 1.32", "F96": "C94 1.32"}, "bader_charges_e": {"C94": 2.46, "F96": -0.65}, "homo_lumo_gap_eV": {"r²SCAN+rVV10": 7.49, "HSE06-D3(BJ)": 9.05}}, {"state": "the adsorbed complex", "is": "a minimum off the path, the lowest that was found with the gas whole, which may lie at another site", "energy_eV": -0.87, "lengths_Å": {"F96–C94": 1.29, "O95–Zn62": 2.16, "C94–Zn62": 2.99}, "other_bonds_since_the_reactants": "Zn62–O95 formed"}, {"state": "the path's start", "is": "a minimum", "energy_eV": -1.48, "lengths_Å": {"F96–C94": 1.39, "In63–F96": 2.98, "O82–C94": 1.39}, "bonded_neighbours_Å": {"In63": "O76 1.95, O68 2.04, O82 2.12, O72 2.18", "O82": "C94 1.39, Ga84 1.98, In63 2.12", "C94": "O95 1.33, O82 1.39, F97 1.35, F96 1.39", "F96": "C94 1.39"}, "bader_charges_e": {"In63": 1.85, "O82": -1.23, "C94": 2.41, "F96": -0.67, "sum over the atoms from the gas": -0.18}, "gap_eV": {"r²SCAN+rVV10": 1.89, "HSE06-D3(BJ)": 2.94}, "dipole_e_Å": -1.38, "other_bonds_since_the_reactants": "O56–Ga84, In59–O74, Zn62–O95 and Ga70–O95 formed"}, {"state": "the saddle", "is": "a saddle", "energy_eV": -1.2, "lengths_Å": {"F96–C94": 1.46, "In63–F96": 3.06, "O82–C94": 1.4}, "stiff_vibrations_per_cm": [1364], "bonded_neighbours_Å": {"In63": "O76 1.96, O68 2.03, O82 2.11, O72 2.18", "O82": "C94 1.40, Ga84 2.01, In63 2.11", "C94": "O95 1.29, O82 1.40, F97 1.35, F96 1.46", "F96": "C94 1.46"}, "bader_charges_e": {"In63": 1.85, "O82": -1.24, "C94": 2.38, "F96": -0.66, "sum over the atoms from the gas": -0.2}, "gap_eV": {"r²SCAN+rVV10": 1.96, "HSE06-D3(BJ)": 3.04}, "dipole_e_Å": -1.36, "other_bonds_since_the_reactants": "O56–Ga84, In59–O74 and Ga70–O95 formed"}, {"state": "the path's end", "is": "a minimum", "energy_eV": -1.94, "lengths_Å": {"F96–C94": 3.93, "In63–F96": 5.22, "O82–C94": 1.28}, "stiff_vibrations_per_cm": [1361, 1707], "bonded_neighbours_Å": {"In63": "O76 1.95, O68 2.01, O72 2.14, O82 2.23", "O82": "C94 1.28, Ga84 2.14, In63 2.23", "C94": "O95 1.22, O82 1.28, F97 1.32", "F96": "Zn62 1.96, Zn73 2.06"}, "bader_charges_e": {"In63": 1.82, "O82": -1.27, "C94": 2.43, "F96": -0.76, "sum over the atoms from the gas": -0.2}, "gap_eV": {"r²SCAN+rVV10": 1.63, "HSE06-D3(BJ)": 2.74}, "dipole_e_Å": -1.27, "other_bonds_since_the_reactants": "O56–Ga84, In59–O74, Zn62–F96, Ga70–O95 and Zn73–F96 formed, and O82–Ga84 parted"}]}, "structures": {"about": "Positions in Å of the reacting groups and the atoms that hold them, with the vacuum along +z. The minima and saddles are r²SCAN+rVV10's. The slab is periodic in its plane, so two bonded atoms may be printed a cell apart.", "the path's start": "Zn62 -1.97 0.24 15.51; In63 1.78 3.03 15.97; O68 0.83 1.46 15.09; Ga70 -2.72 3.24 15.23; O72 1.25 4.80 14.81; Zn73 0.69 7.97 15.76; O76 3.66 3.34 16.43; O82 -0.05 3.64 16.84; Ga84 -0.51 4.97 15.45; C94 -0.89 2.69 17.40; O95 -1.79 2.15 16.58; F96 -0.06 1.69 17.89; F97 -1.47 3.24 18.49", "the saddle": "Zn62 -2.04 0.01 15.46; In63 1.77 3.07 16.00; O68 1.06 1.49 14.93; Ga70 -2.75 3.28 15.31; O72 1.22 4.81 14.82; Zn73 0.76 7.95 15.79; O76 3.66 3.37 16.43; O82 -0.17 3.50 16.68; Ga84 -0.55 4.99 15.39; C94 -1.01 2.63 17.37; O95 -2.24 2.58 17.00; F96 -0.42 1.31 17.21; F97 -0.85 2.85 18.69", "the path's end": "Zn62 -2.02 -0.16 15.71; In63 1.86 3.06 15.88; O68 0.78 1.46 15.28; Ga70 -2.71 3.25 15.30; O72 1.21 4.78 14.78; Zn73 0.44 8.34 16.13; O76 3.70 3.44 16.39; O82 -0.03 3.69 16.88; Ga84 -0.53 5.09 15.34; C94 -0.81 2.84 17.42; O95 -1.95 2.53 17.10; F96 -1.06 -1.07 17.15; F97 -0.28 2.22 18.46"}, "notes_on_the_results": {"doubts": ["The path starts from an adduct, with O82–C94 formed already. No saddle was located for that, and any adsorption energy may be an adduct's.", "By the path's start O74 has already moved by over 1 Å, with O56–Ga84 and In59–O74 formed. No saddle was located for that, and one may lie higher."]}, "run_times": ["search for the step's paths with the learned potential PET-MAD and D3(BJ) (97 atoms): 2,348 s on 16 vCPUs (Intel Xeon).", "starts for a second search with the learned potential PET-MAD and D3(BJ) (97 atoms): 348 s on 8 vCPUs (AMD EPYC).", "searches for saddles and their ends with a learned potential, and not DFT (97 atoms): 115 s on one shared H100.", "single points on a second search's paths with the learned potential PET-MAD and D3(BJ) (97 atoms): 78 s on 4 vCPUs (AMD EPYC).", "r²SCAN+rVV10 relaxation in VASP, with the learned potential PET-MAD choosing the steps, 7 runs (93 to 97 atoms): 924 to 3,132 s each on 32 vCPUs (AMD EPYC, Intel Xeon).", "r²SCAN+rVV10 single point in VASP, after a rough start in RPBE, 10 runs (93 to 97 atoms): 643 to 2,484 s each on 32 vCPUs (AMD EPYC, Intel Xeon).", "r²SCAN+rVV10 relaxation of a molecule in VASP, with the learned potential PET-MAD choosing the steps (4 atoms): 619 s on 8 vCPUs (AMD EPYC).", "r²SCAN+rVV10 single point of a molecule in VASP, after a rough start in RPBE (4 atoms): 80 s on 8 vCPUs (AMD EPYC).", "r²SCAN+rVV10 search for saddles and their ends in VASP, with the learned potential PET-MAD choosing the steps (97 atoms): 21,153 s on 32 vCPUs (AMD EPYC).", "rev-vdW-DF2 single point in VASP, after a rough start in RPBE, 5 runs (93 to 97 atoms): 482 to 2,082 s each on 16 vCPUs (AMD EPYC, Intel Xeon).", "RPBE single point in VASP, after a rough start in RPBE, 5 runs (93 to 97 atoms): 486 to 992 s each on 16 vCPUs (AMD EPYC, Intel Xeon).", "HSE06-D3(BJ) single point in VASP, after a rough start in RPBE, 5 runs (93 to 97 atoms): 964 to 1,615 s each on 32 vCPUs (AMD EPYC).", "rev-vdW-DF2 single point of a molecule in VASP, after a rough start in RPBE (4 atoms): 43 s on 8 vCPUs (AMD EPYC).", "RPBE single point of a molecule in VASP, after a rough start in RPBE (4 atoms): 26 s on 8 vCPUs (AMD EPYC).", "HSE06-D3(BJ) single point of a molecule in VASP, after a rough start in RPBE (4 atoms): 36 s on 8 vCPUs (AMD EPYC).", "r²SCAN+rVV10 force constants by finite differences in VASP, 4 runs (93 to 97 atoms): 5,099 to 12,000 s each on 32 vCPUs (AMD EPYC).", "r²SCAN+rVV10 force constants by finite differences in VASP (4 atoms): 555 s on 8 vCPUs (AMD EPYC)."]}